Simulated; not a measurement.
{"formula": "Cd7ZnTe8", "space_group": "F-43m", "property": "surface energy and band edges", "of": {"face": "(1 1 0)", "termination": "Te, with half a plane of Cd4Te2 at 0.11 Å and Cd3ZnTe4 at 2.38 Å beneath it as cut"}, "method": {"name": "r²SCAN+rVV10 on a slab, with HSE06 for the band edges that are marked so", "program": "dft", "known_error": "In our tests on ten faces, ionisation energies were on average 0.4 eV off in HSE06 and 0.8 in r²SCAN, and up to 1.1 and 1.7 too low (MgO), and seven faces' affinities 0.3 and 0.4 eV off on average, and up to 0.9 and 1.2; the surface energy is untested."}, "notes": ["The band edges are the crystal's own, and leave out the face's states in the gap.", "The cut isn't flat, but goes round some atoms.", "The cut breaks 5.1 Cd–Te (2.81 Å) and 1.7 Zn–Te (2.68 Å) bonds per nm², for the two new faces together.", "The slab is bare and stoichiometric. A learned potential (PET-OMat) chose its cut and starting positions, from which r²SCAN+rVV10 relaxed it, with its middle held. A reconstruction may have been missed.", "The remaining notes are on the crystal's structure and ground state.", "Without spin–orbit coupling, a narrow gap in r²SCAN+rVV10 of a compound of Sb, Te, Hg or Tl can be too wide as well as too narrow.", "With spin–orbit coupling a gap in r²SCAN+rVV10 is usually too narrow, so it needn't be nearer the real one than the gap without."], "caution": "The crystal's structure or ground state is in some doubt; see the notes after the results.", "structure": {"cell": {"a": 12.924}, "sites": [["Cd", "4a", 0, 0, 0], ["Cd", "24g", 0.0015, 0.25, 0.25], ["Zn", "4b", 0.5, 0.5, 0.5], ["Te", "16e", 0.3804, 0.3804, 0.3804], ["Te", "16e", 0.8749, 0.8749, 0.8749]], "relaxed_in": "r²SCAN+rVV10", "starting_structure": "an ordered model of a disordered alloy, made by putting other elements into a structure from the Materials Project or the Crystallography Open Database and relaxing it with the learned potential PET-OMat", "slab": {"atoms": 80, "thickness_A": 22.8, "surface_cell": {"a": 9.14, "b": 12.92, "gamma": 90.0}}}, "values": {"surface_energy_J_per_m2": 0.46, "ionisation_energy_eV": 5.64, "electron_affinity_eV": 4.45, "ionisation_energy_hse06_eV": 5.88, "electron_affinity_hse06_eV": 4.28, "gap_at_face_eV": 1.05, "filled_surface_states_above_valence_top_eV": 0.14, "tensile_surface_stress_averaged_over_directions_N_per_m": 0.3, "outer_atoms_move_out_from_slab_middle_A": {"Te": -0.01}}, "ground_state": {"method": "r²SCAN+rVV10", "program": "dft", "energy_above_hull_meV_per_atom": 7, "magnetic_order": "none"}, "notes_on_the_results": {"notes": ["The values leave out spin–orbit coupling, which takes the crystal's gap from 1.19 to 0.93 eV, and can move both band edges.", "Another cut of this face gives 0.37 J/m², as the mean of its two sides.", "The remaining notes are on the crystal's structure and ground state.", "The ground state's band edges weren't searched for again with spin–orbit coupling, so its gap with that may be too wide."]}, "run_times": {"this_property": ["The learned potential PET-OMat, first guess at the structure, which DFT may not use (16 atoms): 8 s on 4 vCPUs (AMD EPYC).", "The learned potential PET-OMat, screening and relaxations of candidate slabs, 4 runs (at most 128 atoms): from 57 s (1 face) to 3.3 min (7 faces) on 16 vCPUs, summing to 7.5 min.", "r²SCAN+rVV10 single point, 27 runs: from 14 s (16 atoms, 36 k-points) to 10 min (96 atoms, 20 k-points, cell with vacuum) on 16 vCPUs, summing to 70 min.", "r²SCAN+rVV10 single point, 5 runs: from 27 s (16 atoms, 36 k-points) to 62 s (16 atoms, 72 k-points) on 4 vCPUs (AMD EPYC), summing to 3.7 min.", "r²SCAN+rVV10 relaxation in a fixed cell, 10 runs (4 k-points, cell with vacuum): from 34 s (32 atoms, 6 steps) to 4.4 min (96 atoms, 6 steps) on 16 vCPUs (AMD EPYC), summing to 22 min.", "r²SCAN+rVV10 single point with band energies, 5 runs (cell with vacuum): from 42 s (48 atoms, 9 k-points, bands at 8 k-points) to 9.1 min (96 atoms, 6 k-points, bands at 14 k-points) on 16 vCPUs, summing to 28 min.", "r²SCAN+rVV10 single point with band energies, 2 runs (16 atoms, bands at 1 k-point): 10 s (16 k-points) and 14 s (3×3×3 k-mesh) on 4 vCPUs (AMD EPYC).", "HSE06 single point (16 atoms, 3×3×3 k-mesh): 25 s on 16 vCPUs (AMD EPYC).", "HSE06 single point, 3 runs (cell with vacuum): from 22 min (32 atoms, 4 k-points) to 45 min (48 atoms, 2 k-points) on 16 vCPUs (AMD EPYC), summing to 91 min.", "HSE06 single point, 2 runs (64 atoms, 4 k-points, cell with vacuum): 2.0 to 4.0 h each on 32 vCPUs.", "Together these used 252 vCPU-hours.", "These runs were for 8 cuts of its faces together."]}}